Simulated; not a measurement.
{"formula": "Mg2VO4", "space_group": "I4_1/amd", "property": "Raman spectrum", "method": {"name": "harmonic modes at Γ, from force constants by displacements in r²SCAN+U", "program": "The DFT code, with our own scripts for the modes and their symmetries", "known_error": "In our tests on 11 magnets with a gap, ten of them with a U, half of 62 measured Raman lines were met within 1.2%, and nine in ten within 3.8%."}, "notes": ["Only a few kinds of bond are examined in naming a mode's motion, so it may also stretch others.", "Scattering by magnons is left out.", "The remaining notes are on the crystal's structure and ground state.", "A real form can lie above another if it is made at high pressure or temperature. DFT can also misrank two forms, as r²SCAN puts rutile above anatase, and hcp Co above bcc.", "r²SCAN+U can choose the wrong magnetic order, or give one to a crystal that really has none.", "A U can give moments to a compound with one d electron that really has none, as it does the metal SrVO₃, and VO₂, whose ions really pair."], "caution": "The crystal's structure or ground state is in some doubt; see the notes after the results.", "values": {"lines_allowed_by_symmetry": 10, "strongest_line_cm-1": null, "strongest_line_percent_of_area": null, "strongest_line_efficiency_1e-9_per_cm_per_sr": null, "total_efficiency_1e-9_per_cm_per_sr": null, "lines": [{"frequency_cm-1": 205, "symmetry": "Eg", "kinetic_energy_and_motion": "V 67%, O 33%; shifts VO₄ groups"}, {"frequency_cm-1": 227, "symmetry": "B1g", "kinetic_energy_and_motion": "V 59%, O 41%; shifts VO₄ groups"}, {"frequency_cm-1": 272, "symmetry": "B2g", "kinetic_energy_and_motion": "O 100%; bends VO₄ groups"}, {"frequency_cm-1": 317, "symmetry": "Eg", "kinetic_energy_and_motion": "O 100%; turns VO₄ groups"}, {"frequency_cm-1": 347, "symmetry": "A1g", "kinetic_energy_and_motion": "O 100%; bends VO₄ groups"}, {"frequency_cm-1": 458, "symmetry": "Eg", "kinetic_energy_and_motion": "O 81%, V 19%; bends VO₄ groups"}, {"frequency_cm-1": 510, "symmetry": "B1g", "kinetic_energy_and_motion": "O 97%; bends VO₄ groups"}, {"frequency_cm-1": 581, "symmetry": "Eg", "kinetic_energy_and_motion": "O 86%; stretches V–O antisymmetrically"}, {"frequency_cm-1": 669, "symmetry": "B1g", "kinetic_energy_and_motion": "O 63%, V 37%; stretches V–O antisymmetrically"}, {"frequency_cm-1": 778, "symmetry": "A1g", "kinetic_energy_and_motion": "O 100%; stretches V–O symmetrically"}], "optical_modes_by_where_symmetry_allows_them": {"Raman": "2A1g + 3B1g + B2g + 4Eg", "infrared": "4A2u + 6Eu", "neither Raman nor infrared": "2A1u + A2g + 2B1u + 4B2u"}}, "structure": {"origin_choice": 2, "cell": {"a": 5.84, "c": 8.467}, "sites": [["Mg", "8c", 0, 0, 0], ["V", "4b", 0, 0.25, 0.375], ["O", "16h", 0, 0.0018, 0.2454]], "relaxed_in": "r²SCAN+U (U = 1 eV on V)", "starting_structure": "a calculated one from the Materials Project"}, "ground_state": {"method": "r²SCAN+U", "program": "dft", "energy_above_hull_meV_per_atom": 43, "magnetic_order": "ferromagnetic", "kind_of_order_is_decided_in_this_method": false}, "notes_on_the_results": {"notes": ["The lines' areas aren't calculated. The DFT code gives a magnet's only in a GGA, and in PBEsol without a U this one has no gap, or almost none.", "A separate calculation of its harmonic spectrum, by frozen waves, found no imaginary mode at its own wavevectors.", "The remaining notes are on the crystal's structure and ground state.", "Another structure of this formula, one built by analogy in space group Imma, lies 29 meV per atom below the crystal.", "The magnetic order is undecided, since the lowest states are too close to rank with confidence.", "The gap depends on the order: in r²SCAN+U and on the same k-points, another state, with opposed spins and no net moment, has a gap that is 0.11 eV wider."]}, "run_times": {"this_property": ["r²SCAN+U finite-difference Γ-point phonons with their ground state (14 atoms, 7×7×7 k-mesh, spin-polarised): 5.7 min on 16 vCPUs (AMD EPYC).", "PBEsol single point (14 atoms, 75 k-points, spin-polarised): 7 s on 4 vCPUs (AMD EPYC).", "Together these used 91 vCPU-minutes."]}}